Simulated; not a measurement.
{"film": "amorphous In–Ga oxide (In:Ga = 1:2)", "defect": "two H in an oxygen vacancy", "method": "Plane-wave PAW DFT in VASP 6.6.1, with the potentials In_d, Ga_d_GW, Zn, O and H, at 450 eV, in a periodic amorphous cell of about 72 metal atoms, made self-consistent at the one k-point (¼, ¼, ¼). Each run begins with a rough one in PBEsol, which in a charged cell gives a BRMIX warning, as it starts from neutral atoms. Every run is a single point at a structure that r²SCAN relaxed in our DFT code, in a cell that a learned potential had quenched. A defect's structure is a minimum from a search about one site. It needn't be the lowest there, nor its charge the stable one. The cell has one defect for about 100 O, and a uniform background cancels any charge. Its O are matched to the perfect film's by the least movement, which also names any vacant site, and a distance from the defect is from the nearest of that site and its H. r²SCAN and LAK are meta-GGAs, and HSE06 is a screened hybrid. A shift is a core electron's binding energy, as XPS sees it, less its element's mean in the perfect cell. An initial-state shift has no hole, and is that of the depth of r²SCAN's 1s level, for the metals too. A shift with the hole comes from the cost in total energy of taking an electron from one atom's O 1s, In 3d, Ga 2p or Zn 2p shell and out of the cell, while the valence electrons relax, without spin, and the atoms and the other core electrons are held. That cost less the 1s level's depth is set against its mean over eight O, or two atoms of that metal, drawn at random from the perfect cell, and the difference is added to the initial-state shift. A defect's cell is aligned with the perfect one on the levels of the half of the atoms that lie furthest from the defect. The atoms described are any hydroxyl's O, the nearest metal to any H on metal and, where electrons are trapped, the nearby metal or pair of metals whose spheres gain most s electrons in r²SCAN. Beside an H, those must also match the metals that hold the electrons in our DFT code. If that leaves no O or no metal, the most changed one is added, which is that within 4 Å whose 1s level the defect moves most, up or down. In, Ga and Zn count as bonded to O within 2.65, 2.35 and 2.5 Å, and to H within 2.45, 2.2 and 2.25, and H to O within 1.3.", "film's_making": "The film is modelled by 8 cubic, periodic and stoichiometric cells of 180 atoms, with no surface and no hydrogen of their own. A learned potential cooled each from a melt, at 10 K/ps from 1,900 to 700 K, at no pressure. r²SCAN relaxed the cells to zero pressure, though a cube keeps a shear stress of about 1 GPa, and aged them: it put a vacancy (neutral, and +2) or a proton at each O, or a hydride beside each metal atom, relaxed, undid that and relaxed again, and kept any form that was over 0.04 eV lower with no O–O or metal–metal bond. A wider search can still find lower ones. A sputtered or ALD film isn't made so, and its structure may differ.", "known_errors": "An initial-state shift can have the wrong sign beside a defect: in our first 450 or so defects, r²SCAN's hole added 0.4 to 1.0 eV at a hydroxyl, and took 0.3 to 1.0 eV from a metal with trapped electrons, 0.2 ± 0.1 from a hydride's metal and 0.1 ± 0.2 from an O beside a vacancy. Beside a charged defect that was alone, with no free carriers, the shifts would be roughly 0.2 eV higher for each positive charge and lower for each negative one, which can be 100% of them, and that isn't added. The few drawn atoms leave the zero of the shifts with a hole unsure by about 0.04 eV, or 8% of a shift of 0.5 eV. In five defects' cells, a cutoff of 600 eV or four k-points moved r²SCAN's shifts by at most 0.01 eV, or 2% of their mean size. Between gases, such shifts were within about 5% of those of PySCF with all electrons, though each metal had only two or three gases. No larger cell was tried, and no second code has repeated a film.", "lab_check": "Against hydroxyls' measured O 1s shifts in eight crystalline hydroxides and oxyhydroxides, r²SCAN's were 14% (0.16 eV) off on average, mostly too small, which passes our bar of 25%. LAK's and HSE06's were 12% off. In amorphous InGaZnO₄, ZnGa₂O₄ and ZnAl₂O₄, seven separations of O 1s from a metal's line, less the same in that metal's own oxide, were 92% (0.23 eV) off in r²SCAN, which misses that bar, though the sources themselves scatter by 0.1 to 0.3 eV. The shifts of metal–metal bonds in GaSe and InSe had the right sign and were 33% too small, but are too few for a test. No shift at a vacancy or a hydride was checked.", "series": "XPS shifts: pairs of H in oxygen vacancies in amorphous In–Ga oxide (In:Ga = 1:2)", "cell": {"name": "cell 3, site 164", "atoms_with_no_defect": "In24 Ga48 O108", "side_Å": 12.97, "film's_density_g/cm³": 5.82}, "charge": "+2", "hydrogen_is": "one H on metal and a hydroxyl", "metals_about_the_vacant_site_in_the_perfect_film": "InGa2", "atoms_within_4_Å_of_the_defect_or_described_below,_by_their_numbers_in_this_cell,_xyz_in_Å": "the vacant site: -0.38 0.35 -0.11; H 179: 0.00 0.00 0.00; H 180: -2.34 -1.71 -0.42; O 162: -3.02 -1.40 0.24; O 107: -1.18 -2.08 -1.52; Ga 49: 0.89 0.74 1.31; In 1: 0.67 -0.98 -1.58; O 122: 0.38 2.41 0.69; Ga 60: -1.87 -1.04 1.79; O 125: -1.03 -2.74 1.35; Ga 68: -0.65 -3.47 -0.42; In 23: -4.55 -0.98 -1.24; O 178: -3.81 -2.86 -2.09; O 82: -0.11 -0.48 2.47; Ga 69: -0.92 2.77 -0.60; O 129: 2.28 0.31 -1.31; O 98: 2.41 -0.61 1.18; O 145: -2.49 0.82 1.87; O 93: 1.10 -2.75 -0.14; O 171: -2.69 2.12 -0.87; In 8: -1.88 -1.60 -3.41; Ga 64: -3.62 -4.37 -1.14; O 89: -2.02 -4.73 -0.24; O 143: -3.51 -0.29 -2.91; O 104: -0.28 -0.08 -3.24; In 11: 0.98 -2.33 1.93; O 115: -0.25 2.88 -2.29; In 17: -4.62 -2.81 1.79; O 81: -3.08 -1.75 3.02; Ga 38: -3.63 1.66 0.68; O 86: -5.02 0.67 0.05; O 176: -4.76 -4.31 0.31; O 167: -5.94 -1.76 0.34; Ga 35: 3.67 -0.29 -0.27; O 128: 1.91 1.14 3.02; Ga 71: -0.24 1.67 -3.68", "atoms": [{"line": "O 1s of atom 162", "is": "a hydroxyl's O", "neighbours_(and_how_many_O_each_metal_has)": "Ga at 1.96 Å (5 O), In at 2.17 Å (6 O), In at 2.64 Å (7 O); H at 1.000 Å", "from_the_defect_Å": 1.0, "in_the_perfect_film": "Ga at 1.91 Å (5 O), In at 2.07 Å (5 O), In at 2.15 Å (7 O)", "moved_from_there_Å": 0.37, "initial-state_shift_in_r²SCAN_eV": 0.39, "of_which_the_change_from_the_perfect_film_eV": 1.19, "shift_with_the_hole_eV": {"r²SCAN": 0.88, "LAK": 1.01, "HSE06": 0.86}}, {"line": "Ga 2p of atom 49", "is": "the nearest metal to an H on metal", "neighbours": "O at 1.85, 1.96, 2.03 and 2.04 Å; H at 1.75 Å; nearest metal Ga at 2.94 Å", "from_the_defect_Å": 1.75, "in_the_perfect_film": "O at 1.85, 1.94, 1.94, 2.03 and 2.11 Å; nearest metal Ga at 2.86 Å", "moved_from_there_Å": 0.05, "initial-state_shift_in_r²SCAN_eV": 0.46, "of_which_the_change_from_the_perfect_film_eV": 0.43, "shift_with_the_hole_eV": {"r²SCAN": 0.31, "LAK": 0.32, "HSE06": 0.32}}], "other_atoms_within_4_Å": {"columns": "the atom (and its neighbours), its distance from the defect in Å, its initial-state shift in r²SCAN, and the change in that from the perfect film, in eV", "rows": ["O 107 (In2Ga) 1.64 -0.23 0.45", "In 1 (5 O and 1 H, was 6 O) 1.98 -0.27 0.38", "O 122 (InGa2) 2.34 0.09 0.64", "Ga 60 (5 O) 2.36 0.00 0.32", "O 125 (InGa2) 2.43 -0.63 -0.14", "Ga 68 (5 O, was 4 O) 2.44 -0.12 0.14", "In 23 (6 O, was 5 O) 2.47 0.22 0.21", "O 178 (In2Ga) 2.51 -0.18 0.10", "O 82 (InGa3) 2.52 0.36 0.30", "Ga 69 (4 O, was 5 O) 2.53 0.37 0.51", "O 129 (In2Ga) 2.65 -0.24 0.07", "O 98 (InGa3) 2.75 0.52 -0.05", "O 145 (InGa2) 2.93 0.41 0.09", "O 93 (In3Ga) 2.97 -0.14 0.08", "O 171 (Ga3) 3.01 0.84 0.49", "In 8 (5 O) 3.03 -0.11 0.16", "Ga 64 (4 O) 3.04 0.03 0.02", "O 89 (InGa2) 3.05 0.29 -0.14", "O 143 (In3) 3.09 -0.36 0.05", "O 104 (In2Ga) 3.16 -0.31 0.17", "In 11 (6 O) 3.19 -0.01 0.01", "O 115 (InGa2) 3.34 0.04 0.27", "In 17 (7 O) 3.36 0.45 0.47", "O 81 (In2Ga2) 3.52 0.12 0.43", "Ga 38 (4 O) 3.59 0.35 0.17", "O 86 (InGa2) 3.62 0.14 0.16", "O 176 (InGa2) 3.63 0.12 0.22", "O 167 (In2Ga2) 3.68 0.33 0.37", "Ga 35 (5 O) 3.70 -0.12 0.09", "O 128 (InGa3) 3.75 0.26 0.13", "Ga 71 (4 O) 3.80 0.04 0.10"]}, "initial-state_shifts_in_r²SCAN_of_the_cell's_106_O_other_than_a_hydroxyl's": {"mean_change_from_the_perfect_film_of_the_19_within_4_Å_eV": 0.19, "greatest_eV": {"here": 1.04, "at_the_same_sites_in_the_perfect_film": 1.06}, "number_over_+0.8_eV": {"here": 3, "at_the_same_sites_in_the_perfect_film": 1}}, "rough_addition_to_the_shifts_beside_the_defect_if_it_were_alone,_with_no_background_or_free_carriers,_as_a_point_charge_in_the_film's_calculated_static_permittivity_eV": 0.41, "mean_seconds_for_one_hole_on_16_vCPUs,_with_the_last_two_starting_from_r²SCAN's_orbitals": {"the start in PBEsol": 290, "r²SCAN": 460, "LAK": 547, "HSE06": 3184}, "run_times": ["r²SCAN ground state, with core levels and field gradients, in VASP, 2 runs (180 to 181 atoms): 578 to 1,068 s each on 16 vCPUs (AMD EPYC, Intel Xeon).", "single points with a core hole in r²SCAN, then LAK, then HSE06, in VASP, 2 runs (181 atoms): 4,194 to 4,772 s each on 16 vCPUs (AMD EPYC, Intel Xeon).", "LAK ground state, with core levels and field gradients, in VASP (181 atoms): 953 s on 16 vCPUs (Intel Xeon).", "HSE06 ground state, with core levels and field gradients, in VASP (181 atoms): 3,161 s on 16 vCPUs (AMD EPYC)."]}